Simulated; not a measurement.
{"formula": "Ti3IrS8", "space_group": "R-3m", "property": "relaxed structure and formation energy", "method": {"name": "r²SCAN+rVV10", "program": "dft", "known_error": "On layered crystals in our tests, it missed measured formation enthalpies by 0.08 eV per atom and volumes by 1.9% on average. Its competing phases and elements may have used any of our builds. Put on one zero, their energies agreed within 0.13 meV per atom in nine of ten, but about one magnetic run in fifty ended in another state."}, "notes": ["The values with spin–orbit coupling rest on a further run, with no atom moved. All the others leave it out.", "The hull is built from a list of measured and predicted phases of these elements, in the same method. Most of those were relaxed by a learned potential and then loosely by DFT, which in a few left the potential's cell as it was.", "In our tests the cohesive energies of 22 transition metals missed by 0.4 eV per atom on average, and a compound carries its elements' errors in proportion.", "The states at the Fermi level are averaged over about 0.1 eV.", "A label such as S1 counts that element's sites, in the structure's order.", "Our list of phases has no other structure of this formula, so none was compared."], "values": {"formation_energy_eV_per_atom": -1.183, "energy_above_hull_meV_per_atom": 86, "cohesive_energy_eV_per_atom": 5.1, "band_gap_eV": 0.0, "states_at_fermi_level_per_eV_per_atom": 0.47, "unenhanced_sommerfeld_coefficient_mJ_per_K2_per_mol_of_atoms": 1.11, "density_g_per_cm3": 4.24, "volume_Å3_per_atom": 19.32, "magnetic_order": "none", "formation_energy_with_spin_orbit_eV_per_atom": -1.186, "band_gap_with_spin_orbit_eV": 0.0, "states_at_fermi_level_with_spin_orbit_per_eV_per_atom": 0.57, "dimensions_of_bonding": 2, "is_polar": false, "nearest_neighbours_Å": {"Ir–S": 2.4, "Ti–S": 2.41}, "neighbours": {"Ti": "6 S (2 at 2.41 and 4 at 2.42 Å) [TiS₆ octahedron]", "Ir": "6 S at 2.40 Å [IrS₆ octahedron]", "S1": "3 Ti at 2.41 Å", "S2": "1 Ir at 2.40 Å and 2 Ti at 2.42 Å"}, "shortest_distances_of_other_pairs_Å": {"Ti–Ti": 3.34, "Ti–Ir": 3.34}, "lowest_mixture_of_other_formulas": [{"formula": "TiS2", "space_group": "P-3m1", "share_of_atoms": 0.75, "formation_energy_eV_per_atom": -1.515, "structure_is_from": "the Materials Project"}, {"formula": "IrS2", "space_group": "Pnma", "share_of_atoms": 0.25, "formation_energy_eV_per_atom": -0.531, "structure_is_from": "the Materials Project"}], "energy_above_that_mixture_meV_per_atom": 86}, "structure": {"cell": {"a": 6.677, "c": 18.01}, "sites": [["Ti", "9d", 0.5, 0, 0.5], ["Ir", "3b", 0, 0, 0.5], ["S", "6c", 0, 0, 0.2468], ["S", "18h", 0.1653, 0.8347, 0.5803]], "relaxed_in": "r²SCAN+rVV10", "before_relaxation": {"source": "a calculated one from the Alexandria database", "space_group": "C2/m", "cell": {"a": 11.563, "b": 6.677, "c": 7.804, "beta": 120.23}, "sites": [["Ti", "2a", 0, 0, 0], ["Ti", "4e", 0.25, 0.25, 0], ["Ir", "2b", 0, 0.5, 0], ["S", "4i", 0.2404, 0, 0.217], ["S", "4i", 0.2605, 0, 0.7826], ["S", "8j", 0.0089, 0.2516, 0.7826]]}}, "notes_on_the_results": {"notes": ["DFT reaches this structure both by itself and after a learned potential has taken the relaxation's first steps. No distortion of lower symmetry was looked for, except any that an order of spins or orbitals brings, so the crystal may be unstable against one.", "The crystal's relaxation began in space group C2/m with 12 atoms in the primitive cell, and ended within 0.03 Å of the higher symmetry of space group R-3m.", "Through its 6 S, Ti shares edges with 4 Ti and 2 Ir. Through its 6 S, Ir shares edges with 6 Ti.", "The strongest bonds, judged by their lengths, form layers, and the shortest contact between those is S–S at 3.65 Å.", "The formation energy is relative to ω-Ti (lower in r²SCAN+rVV10 than its usual form), fcc Ir and orthorhombic S₈.", "No lower state came from starting with parallel or opposed spins."]}, "run_times": {"relaxation_and_ground_state": ["The learned potential PET-MAD, first guess at the structure, which DFT may not use (12 atoms): 11 s on 4 vCPUs (AMD EPYC).", "r²SCAN+rVV10 single point, 2 runs (12 atoms, spin-polarised): 17 s (48 k-points) and 17 s (36 k-points) on 4 vCPUs (AMD EPYC).", "r²SCAN+rVV10 single point, 9 runs (light settings): from 5 s (12 atoms, 144 k-points) to 25 s (24 atoms, 72 k-points, spin-polarised) on 16 vCPUs (AMD EPYC), summing to 2.0 min.", "r²SCAN+rVV10 relaxation, 4 runs (12 atoms): from 9 s (60 k-points, 6 steps) to 18 s (180 k-points, 7 steps) on 16 vCPUs (AMD EPYC), summing to 50 s.", "r²SCAN+rVV10 single point with band energies (12 atoms, 192 k-points, bands at 271 k-points): 16 s on 16 vCPUs (AMD EPYC).", "r²SCAN+rVV10 single point with density of states (12 atoms, 84 k-points, 672-point k-mesh for the density of states): 13 s on 16 vCPUs (AMD EPYC).", "r²SCAN+rVV10+SOC single point with density of states (12 atoms, 84 k-points, 672-point k-mesh for the density of states): 31 s on 16 vCPUs (AMD EPYC).", "Together these used 64 vCPU-minutes."]}}